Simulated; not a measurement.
{"material": "amorphous Al₂Si₂O₇ on monolayer WS₂", "family": "amorphous insulators on monolayer channels", "design": {"channel": "WS2", "host": "Al", "guest": "Si", "share": 0.5, "nitrogen": 0}, "what": "one periodic stack of amorphous Al₂Si₂O₇ and monolayer WS₂, with two interfaces", "formula": "Al24W12H8O88S24Si24", "method": "A stack is periodic, with one perfect trigonal prismatic sheet of 12 formula units between the two faces of a film of the insulator. The film was melted and quenched alone by the learned potential PET-MAD, with every mass set to 25 u, and four hydrogens on each face, which extra anions balance (two H₂O in an oxide). Restraints kept it within 21 Å, the anions apart, and each hydrogen on an anion near its face. That potential, with D3's dispersion, laid the sheet on the film and set the stack's height. Then r²SCAN+rVV10 relaxed its atoms for up to about eight steps at Γ, and r²SCAN at one other k-point lined up the sheet and the film's middle by the potentials at their atoms. The insulator's edges are medians over 6 cells of the glass alone, which PET-MAD quenched and r²SCAN relaxed. They are from PBE0 with 1/ε∞ of exact exchange, in one snapshot of PET-MAD's zero-point and 300 K vibrations. The sheet is cut from the 2H crystal, as r²SCAN+rVV10 relaxes that. Its edges are the free sheet's in HSE06, each moved as spin–orbit coupling moves r²SCAN's. The code is our DFT code, but for the crystal, the spin–orbit shifts and the glass's ε∞, which are VASP's.", "check_against_measurements": {"summary": "This method failed its check, against 20 barriers for holes by photoemission on MoS₂ and WS₂ of one or more layers. A change of insulator was 1.31 eV off (root mean square), where 0.5 was allowed and predicting no change gives 1.28. The values were 1.0 eV off, and the worst, one each of TiO₂ and ZnO, 2.5 eV. Three changes of channel on silica were 0.95 eV off, against 0.57. Six conduction edges by internal photoemission were from 0.4 eV too low to 1.4 eV too high. These figures are from before hydrogen was tethered to the anions in the melt. The channel's gap, which the barrier for electrons subtracts, is unchecked, as are the density, the permittivity and the bonds.", "properties": {}}, "caveats": ["The barriers rest on the dipoles of the film's faces, which the potential and the assumed amount of hydrogen set, and the standard errors leave that out. The potential feels no long-range field, and nothing keeps a film unpolarised. So a stack's barriers are for the film's middle, between faces whose own can differ by 2 eV. An insulator that is grown on a sheet may meet it quite differently, and its screening of the sheet's gap isn't included.", "A stack has a gap if r²SCAN gives it over 0.3 eV at its one k-point. The others are averaged in, and the mean is unsound if they are the majority.", "By our own rule, a cell is partly crystallised if its cations' strongest Bragg peak is over half a perfect crystal's. Glassy ones have 0.15 to 0.4 of it, and some lie between.", "The hybrid's gaps of these glasses can miss those of real films by about 2 eV either way. Silica's is 9.9 eV against a measured 8.9 (Afanas'ev and Stesmans, 2000).", "The quick quench leaves defects in some films, such as molecules of water, or silicon with under four anions."], "against_photoemission": "This very pair wasn't compared. In the check's Al₂O₃ on monolayer WS₂, the barrier for holes is 0.32 eV above one group's measured value. In the check's SiO₂ on monolayer WS₂, the barrier for holes is 0.97 eV above one group's measured value. In the check's SiO₂ on multilayer WS₂, the insulator's conduction edge over the channel's valence edge is 0.59 eV above one group's measured value, and the barrier for holes is 0.85 eV above one group's measured value. This design may miss by another amount.", "this_stack": {"electron_barrier_ev": 2.135, "hole_barrier_ev": 4.328, "r2scan_gap_at_one_k_point_ev": 2.434}, "mean_of_all_stacks": {"electron_barrier_ev": 2.26, "hole_barrier_ev": 4.204, "percent_with_a_gap": 100.0}, "partly_crystallised": false, "strongest_bragg_peak_of_the_cations": 0.263, "closest_pair_across_without_hydrogen": {"atoms": "S–O", "angstrom": 2.79}, "hydrogens_on_no_anion": 0, "oxygens_with_two_or_more_hydrogens": 1, "silicons_with_under_four_anions": 0, "quench_ps": 14.1, "structure_from_learned_potential": {"lattice_angstrom": [[10.97, 0.0, 0.0], [-5.485, 9.5, 0.0], [0.0, 0.0, 26.479]], "sites_fractional": [["W", 0.1496, 0.6781, 0.0659], ["S", 0.8175, 0.3442, 0.0063], ["S", 0.8149, 0.3432, 0.124], ["W", 0.3147, 0.0096, 0.0643], ["S", 0.9835, 0.6765, 0.0062], ["S", 0.982, 0.677, 0.1244], ["W", 0.1488, 0.1765, 0.0651], ["S", 0.8159, 0.8434, 0.006], ["S", 0.817, 0.8445, 0.1238], ["W", 0.3159, 0.5097, 0.0658], ["S", 0.9828, 0.1779, 0.0063], ["S", 0.9824, 0.1767, 0.1244], ["W", 0.4832, 0.8444, 0.0651], ["S", 0.1494, 0.5115, 0.008], ["S", 0.1493, 0.5107, 0.1248], ["W", 0.482, 0.3429, 0.0647], ["S", 0.1489, 0.0106, 0.0056], ["S", 0.1497, 0.0101, 0.124], ["W", 0.65, 0.6768, 0.0651], ["S", 0.3156, 0.3441, 0.0063], ["S", 0.3163, 0.3427, 0.1242], ["W", 0.816, 0.0104, 0.0651], ["S", 0.4822, 0.6762, 0.0066], ["S", 0.4834, 0.6778, 0.124], ["W", 0.6491, 0.1767, 0.0646], ["S", 0.316, 0.8435, 0.0066], ["S", 0.3171, 0.8455, 0.1242], ["W", 0.8164, 0.5102, 0.0652], ["S", 0.4826, 0.177, 0.0055], ["S", 0.4798, 0.1749, 0.1221], ["W", 0.9831, 0.8436, 0.065], ["S", 0.6496, 0.51, 0.0061], ["S", 0.6487, 0.5089, 0.1239], ["W", 0.9825, 0.3433, 0.0657], ["S", 0.6493, 0.01, 0.0059], ["S", 0.6491, 0.0113, 0.1241], ["Si", 0.4783, 0.7233, 0.6981], ["O", 0.5293, 0.286, 0.527], ["O", 0.8566, 0.1679, 0.8756], ["O", 0.5875, 0.2443, 0.2145], ["O", 0.3077, 0.5872, 0.5997], ["O", 0.2314, 0.2698, 0.2507], ["O", 0.3037, 0.7123, 0.9072], ["Si", 0.0229, 0.2044, 0.5901], ["O", 0.6928, 0.9228, 0.5454], ["O", 0.0776, 0.1144, 0.7554], ["Si", 0.0515, 0.9937, 0.7994], ["O", 0.2328, 0.7835, 0.5943], ["O", 0.7814, 0.7289, 0.3031], ["Si", 0.5487, 0.7126, 0.8084], ["O", 0.6827, 0.2631, 0.6001], ["O", 0.5318, 0.3979, 0.2824], ["O", 0.7401, 0.3031, 0.784], ["O", 0.222, 0.2261, 0.34], ["O", 0.6431, 0.1218, 0.5153], ["O", 0.2636, 0.8931, 0.3536], ["O", 0.2232, 0.9374, 0.5177], ["Si", 0.0043, 0.4289, 0.5296], ["O", 0.0985, 0.0813, 0.4706], ["O", 0.8119, 0.559, 0.7987], ["Si", 0.5433, 0.1344, 0.8647], ["Si", 0.8384, 0.3189, 0.6215], ["Al", 0.122, 0.7766, 0.3866], ["O", 0.5795, 0.63, 0.4029], ["Si", 0.5712, 0.1847, 0.5564], ["Al", 0.0112, 0.4467, 0.7056], ["Al", 0.1474, 0.2657, 0.4839], ["O", 0.1518, 0.5518, 0.511], ["Al", 0.8102, 0.6874, 0.7619], ["Si", 0.883, 0.4644, 0.8038], ["O", 0.7902, 0.7011, 0.6972], ["O", 0.5071, 0.3705, 0.4132], ["Si", 0.4495, 0.6504, 0.3838], ["Al", 0.8151, 0.0186, 0.8391], ["O", 0.5773, 0.0368, 0.8297], ["O", 0.7242, 0.0554, 0.3588], ["O", 0.9695, 0.0139, 0.8451], ["Al", 0.1974, 0.5621, 0.4488], ["O", 0.0374, 0.2878, 0.5323], ["O", 0.0822, 0.8757, 0.4322], ["O", 0.4631, 0.4386, 0.5886], ["Al", 0.191, 0.3578, 0.3666], ["Si", 0.7588, 0.0046, 0.4153], ["O", 0.0233, 0.2734, 0.3302], ["O", 0.4466, 0.1748, 0.3488], ["O", 0.4252, 0.6035, 0.8458], ["O", 0.3662, 0.6691, 0.4298], ["Si", 0.2541, 0.6757, 0.6316], ["O", 0.0479, 0.7936, 0.2508], ["O", 0.9528, 0.4435, 0.5845], ["O", 0.523, 0.793, 0.3493], ["Al", 0.9403, 0.9073, 0.4512], ["Al", 0.1581, 0.3006, 0.7613], ["Al", 0.9046, 0.5336, 0.4035], ["O", 0.4263, 0.8649, 0.5203], ["O", 0.9317, 0.4429, 0.8584], ["O", 0.1722, 0.4263, 0.9026], ["Al", 0.4896, 0.485, 0.7386], ["O", 0.7755, 0.5629, 0.4284], ["O", 0.6187, 0.6288, 0.7772], ["O", 0.8979, 0.9825, 0.6765], ["Si", 0.5973, 0.9371, 0.3179], ["O", 0.8058, 0.0723, 0.7691], ["O", 0.3046, 0.0728, 0.2747], ["O", 0.1157, 0.3388, 0.8192], ["O", 0.8574, 0.8368, 0.5065], ["O", 0.0433, 0.2989, 0.7143], ["Si", 0.5831, 0.2696, 0.7598], ["O", 0.1712, 0.2921, 0.6178], ["O", 0.1237, 0.5762, 0.666], ["Al", 0.6793, 0.3464, 0.2646], ["O", 0.6112, 0.1965, 0.4255], ["O", 0.5591, 0.3772, 0.7288], ["O", 0.8445, 0.3623, 0.6786], ["O", 0.7903, 0.5312, 0.2593], ["O", 0.8439, 0.9248, 0.4042], ["Al", 0.7768, 0.2569, 0.451], ["Al", 0.3353, 0.4555, 0.6205], ["O", 0.0912, 0.6247, 0.4207], ["Si", 0.4671, 0.3953, 0.5313], ["O", 0.3886, 0.0845, 0.8889], ["O", 0.8555, 0.1515, 0.4433], ["O", 0.6771, 0.9299, 0.2696], ["O", 0.3219, 0.2913, 0.8702], ["Si", 0.8264, 0.8982, 0.5568], ["O", 0.6621, 0.703, 0.225], ["Si", 0.6152, 0.5274, 0.4362], ["O", 0.8884, 0.2005, 0.6172], ["Al", 0.7931, 0.8685, 0.265], ["O", 0.8641, 0.3616, 0.3922], ["O", 0.9688, 0.6617, 0.3515], ["O", 0.6645, 0.2229, 0.904], ["O", 0.6186, 0.9218, 0.4499], ["O", 0.6342, 0.8145, 0.6769], ["O", 0.4278, 0.5488, 0.6862], ["O", 0.4759, 0.7456, 0.7593], ["O", 0.7893, 0.7949, 0.6043], ["O", 0.7648, 0.2771, 0.2953], ["O", 0.1564, 0.3764, 0.4317], ["O", 0.4334, 0.0524, 0.5806], ["Al", 0.0041, 0.3353, 0.8679], ["O", 0.0077, 0.5039, 0.7649], ["Al", 0.0803, 0.1707, 0.2923], ["Al", 0.6548, 0.5759, 0.2684], ["O", 0.3811, 0.7735, 0.6713], ["O", 0.4984, 0.23, 0.8183], ["Si", 0.3361, 0.1651, 0.8493], ["O", 0.3104, 0.3189, 0.5076], ["O", 0.3359, 0.3948, 0.7737], ["O", 0.6709, 0.8466, 0.8362], ["O", 0.2142, 0.046, 0.8155], ["O", 0.3429, 0.1037, 0.4389], ["Si", 0.3249, 0.9035, 0.5542], ["O", 0.9632, 0.8426, 0.7756], ["Al", 0.8523, 0.2518, 0.342], ["Si", 0.7831, 0.8205, 0.6647], ["O", 0.3364, 0.5175, 0.3499], ["O", 0.9577, 0.014, 0.2689], ["Si", 0.3684, 0.0197, 0.3183], ["Al", 0.9331, 0.1085, 0.72], ["Al", 0.9193, 0.6866, 0.2913], ["O", 0.9715, 0.0474, 0.57], ["O", 0.8799, 0.3954, 0.4904], ["Si", 0.5933, 0.9508, 0.5083], ["Si", 0.2023, 0.0093, 0.4685], ["O", 0.5731, 0.5265, 0.4948], ["Al", 0.2893, 0.4246, 0.8488], ["Al", 0.6675, 0.105, 0.7729], ["O", 0.5494, 0.1235, 0.7341], ["Si", 0.484, 0.2151, 0.409], ["O", 0.4925, 0.9912, 0.3011], ["Al", 0.3581, 0.2495, 0.2945], ["H", 0.5888, 0.1579, 0.2112], ["H", 0.2319, 0.2589, 0.2145], ["H", 0.1174, 0.8912, 0.2556], ["H", 0.6038, 0.6998, 0.1969], ["H", 0.2614, 0.7581, 0.8894], ["H", 0.1997, 0.5203, 0.9153], ["H", 0.7476, 0.2089, 0.8961], ["H", 0.3613, 0.6976, 0.8824]]}, "structure_after_r2scan": {"lattice_angstrom": [[10.97, 0.0, 0.0], [-5.485, 9.5, 0.0], [0.0, 0.0, 26.479]], "sites_fractional": [["W", 0.1309, 0.7044, 0.0646], ["S", 0.7986, 0.3709, 0.0048], ["S", 0.797, 0.3699, 0.1233], ["W", 0.2971, 0.037, 0.0632], ["S", 0.9649, 0.7037, 0.0047], ["S", 0.9636, 0.7038, 0.1235], ["W", 0.1305, 0.2033, 0.0637], ["S", 0.7972, 0.8703, 0.0046], ["S", 0.7988, 0.8718, 0.1231], ["W", 0.2974, 0.5369, 0.0645], ["S", 0.964, 0.2042, 0.0047], ["S", 0.9643, 0.2033, 0.1234], ["W", 0.464, 0.8703, 0.0642], ["S", 0.1304, 0.5377, 0.0059], ["S", 0.1307, 0.5373, 0.1239], ["W", 0.4638, 0.3696, 0.0633], ["S", 0.1301, 0.0369, 0.0041], ["S", 0.1313, 0.0369, 0.123], ["W", 0.6313, 0.7035, 0.0642], ["S", 0.2973, 0.3708, 0.0047], ["S", 0.2976, 0.3691, 0.1231], ["W", 0.7975, 0.0374, 0.0639], ["S", 0.4645, 0.7032, 0.0052], ["S", 0.4646, 0.7038, 0.1236], ["W", 0.6304, 0.2039, 0.0636], ["S", 0.2973, 0.8698, 0.0048], ["S", 0.2978, 0.8719, 0.1234], ["W", 0.7983, 0.537, 0.0639], ["S", 0.4644, 0.204, 0.0038], ["S", 0.4619, 0.2028, 0.1219], ["W", 0.9643, 0.8703, 0.0638], ["S", 0.6317, 0.5374, 0.0045], ["S", 0.6303, 0.5344, 0.1228], ["W", 0.9642, 0.3704, 0.0645], ["S", 0.6301, 0.0362, 0.0047], ["S", 0.6307, 0.0378, 0.1231], ["Si", 0.4833, 0.7162, 0.6982], ["O", 0.5334, 0.2788, 0.5273], ["O", 0.8603, 0.1627, 0.8754], ["O", 0.5837, 0.2258, 0.2167], ["O", 0.3095, 0.5779, 0.6], ["O", 0.2351, 0.2614, 0.2508], ["O", 0.3045, 0.7141, 0.9065], ["Si", 0.0279, 0.1979, 0.5903], ["O", 0.6987, 0.9165, 0.546], ["O", 0.0793, 0.1074, 0.7567], ["Si", 0.0546, 0.9869, 0.8005], ["O", 0.2373, 0.776, 0.5944], ["O", 0.7857, 0.7186, 0.3029], ["Si", 0.5524, 0.7059, 0.8085], ["O", 0.6887, 0.2576, 0.5998], ["O", 0.5367, 0.3896, 0.2814], ["O", 0.7435, 0.2957, 0.7846], ["O", 0.2295, 0.22, 0.34], ["O", 0.6476, 0.1144, 0.5156], ["O", 0.2695, 0.8855, 0.3541], ["O", 0.2285, 0.929, 0.5176], ["Si", 0.0105, 0.4224, 0.5299], ["O", 0.1045, 0.0745, 0.4708], ["O", 0.8138, 0.5516, 0.7988], ["Si", 0.5454, 0.1276, 0.8649], ["Si", 0.844, 0.3131, 0.6215], ["Al", 0.1263, 0.7684, 0.3862], ["O", 0.5858, 0.6243, 0.4038], ["Si", 0.5761, 0.1779, 0.5566], ["Al", 0.0152, 0.4397, 0.7062], ["Al", 0.1528, 0.2589, 0.484], ["O", 0.1574, 0.5453, 0.511], ["Al", 0.8137, 0.6809, 0.7622], ["Si", 0.8856, 0.4576, 0.8042], ["O", 0.7965, 0.6947, 0.6973], ["O", 0.5105, 0.3635, 0.4135], ["Si", 0.456, 0.6448, 0.3845], ["Al", 0.8192, 0.0116, 0.8404], ["O", 0.5782, 0.0283, 0.8305], ["O", 0.7308, 0.0505, 0.3596], ["O", 0.9733, 0.0066, 0.8465], ["Al", 0.203, 0.5556, 0.4488], ["O", 0.044, 0.2819, 0.5327], ["O", 0.0879, 0.8688, 0.4321], ["O", 0.4676, 0.4324, 0.589], ["Al", 0.1985, 0.3514, 0.3666], ["Si", 0.7648, 0.9983, 0.4159], ["O", 0.0304, 0.2669, 0.3307], ["O", 0.4524, 0.1675, 0.3492], ["O", 0.4283, 0.5969, 0.8456], ["O", 0.3719, 0.6635, 0.4304], ["Si", 0.2583, 0.6683, 0.632], ["O", 0.0544, 0.7841, 0.2517], ["O", 0.9605, 0.4377, 0.5851], ["O", 0.5305, 0.7879, 0.3504], ["Al", 0.9462, 0.9007, 0.4513], ["Al", 0.1615, 0.2938, 0.7624], ["Al", 0.9097, 0.5261, 0.4036], ["O", 0.432, 0.8575, 0.5209], ["O", 0.9356, 0.4377, 0.8587], ["O", 0.1758, 0.4253, 0.9032], ["Al", 0.493, 0.4771, 0.739], ["O", 0.7794, 0.5529, 0.4289], ["O", 0.6223, 0.6226, 0.7768], ["O", 0.9016, 0.9762, 0.6771], ["Si", 0.6043, 0.9315, 0.3187], ["O", 0.808, 0.0635, 0.7698], ["O", 0.3086, 0.0641, 0.2753], ["O", 0.1196, 0.3327, 0.8201], ["O", 0.8632, 0.8305, 0.5065], ["O", 0.0458, 0.2916, 0.7154], ["Si", 0.5868, 0.2621, 0.7599], ["O", 0.1758, 0.2847, 0.6185], ["O", 0.1288, 0.5704, 0.6671], ["Al", 0.684, 0.3369, 0.2634], ["O", 0.6176, 0.1919, 0.4261], ["O", 0.5637, 0.3703, 0.7288], ["O", 0.8493, 0.3559, 0.6786], ["O", 0.7944, 0.5222, 0.258], ["O", 0.8503, 0.9191, 0.4042], ["Al", 0.783, 0.2504, 0.4514], ["Al", 0.3397, 0.4483, 0.6213], ["O", 0.0963, 0.6176, 0.4207], ["Si", 0.4719, 0.3886, 0.5318], ["O", 0.3914, 0.0787, 0.8891], ["O", 0.8611, 0.1442, 0.4446], ["O", 0.684, 0.9237, 0.2706], ["O", 0.3253, 0.2859, 0.8707], ["Si", 0.8324, 0.8917, 0.5569], ["O", 0.6675, 0.6984, 0.2252], ["Si", 0.6197, 0.5198, 0.4366], ["O", 0.8925, 0.1935, 0.6169], ["Al", 0.7983, 0.8604, 0.2657], ["O", 0.871, 0.3544, 0.3928], ["O", 0.9725, 0.6524, 0.3514], ["O", 0.6678, 0.22, 0.9033], ["O", 0.6242, 0.9152, 0.4503], ["O", 0.6389, 0.8064, 0.6765], ["O", 0.4319, 0.542, 0.6864], ["O", 0.4803, 0.7395, 0.7592], ["O", 0.7962, 0.7887, 0.6045], ["O", 0.7733, 0.2735, 0.2954], ["O", 0.1632, 0.3698, 0.4319], ["O", 0.4385, 0.0453, 0.5809], ["Al", 0.0078, 0.3304, 0.8687], ["O", 0.0103, 0.4985, 0.7651], ["Al", 0.0861, 0.1629, 0.293], ["Al", 0.6596, 0.5674, 0.2671], ["O", 0.387, 0.7669, 0.6708], ["O", 0.5008, 0.223, 0.8181], ["Si", 0.3393, 0.1596, 0.8496], ["O", 0.3154, 0.3123, 0.5079], ["O", 0.3393, 0.3865, 0.7735], ["O", 0.6745, 0.84, 0.8364], ["O", 0.2177, 0.0395, 0.8159], ["O", 0.349, 0.0968, 0.4394], ["Si", 0.3302, 0.8962, 0.5545], ["O", 0.9659, 0.8357, 0.7767], ["Al", 0.8597, 0.2466, 0.3418], ["Si", 0.7887, 0.8138, 0.6648], ["O", 0.3429, 0.5121, 0.3506], ["O", 0.9634, 0.0047, 0.2709], ["Si", 0.3741, 0.0126, 0.3187], ["Al", 0.936, 0.101, 0.7211], ["Al", 0.9234, 0.6764, 0.2909], ["O", 0.9771, 0.0412, 0.5699], ["O", 0.8847, 0.3876, 0.4914], ["Si", 0.5991, 0.9441, 0.5088], ["Si", 0.2079, 0.0021, 0.4685], ["O", 0.5778, 0.5197, 0.4953], ["Al", 0.2919, 0.4198, 0.8505], ["Al", 0.6696, 0.096, 0.7739], ["O", 0.5544, 0.1163, 0.7343], ["Si", 0.4896, 0.2087, 0.4092], ["O", 0.4989, 0.9846, 0.3021], ["Al", 0.3634, 0.2418, 0.2933], ["H", 0.5925, 0.1439, 0.2112], ["H", 0.2341, 0.2549, 0.2145], ["H", 0.1238, 0.8823, 0.2547], ["H", 0.6085, 0.6985, 0.1982], ["H", 0.258, 0.7545, 0.8878], ["H", 0.2037, 0.5207, 0.9146], ["H", 0.7505, 0.2057, 0.8959], ["H", 0.3653, 0.7026, 0.8824]]}, "definitions": "The barrier for holes is the channel's valence edge less the insulator's, and that for electrons is the insulator's conduction edge less the channel's. By our own rule, the glass's valence edge passes over one filled level for every 20 anions, which in oxides usually puts it 0.2 to 0.7 eV under the highest, and with nitrogen can put it further. Its conduction edge passes over up to as many empty levels that are spread over fewer than ten atoms.", "run_times": ["r²SCAN and HSE06 on the channel in our DFT code, 2 runs (3 to 12 atoms): 22 to 28 s each on 16 vCPUs (AMD EPYC, Intel Xeon).", "melt, quench and vibrations of the glass with PET-MAD, 6 runs (121 atoms): 1,973 to 2,787 s each on 4 vCPUs (AMD EPYC).", "r²SCAN relaxation of the glass in our DFT code, 6 runs (121 atoms): 88 to 274 s each on 16 vCPUs (AMD EPYC).", "levels of the glass in our DFT code, once with HSE06 and twice with dielectric-dependent PBE0, 6 runs (121 atoms): 221 to 248 s each on 16 vCPUs (AMD EPYC).", "melt and quench of the film with PET-MAD, 16 runs (144 atoms): 880 to 1,830 s each on 4 vCPUs (AMD EPYC, Intel Xeon).", "relaxation of the sheet on the film with PET-MAD and D3, 16 runs (180 atoms): 445 to 787 s each on 4 vCPUs (AMD EPYC).", "r²SCAN+rVV10 relaxation of the stack in our DFT code, 16 runs (180 atoms): 59 to 213 s each on 16 vCPUs (AMD EPYC, Intel Xeon)."]}